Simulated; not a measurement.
{"step": "C6H6* → cyclo[CCHCHCHCHCH]* + H*", "abbreviations": {"C6H6": "benzene, C6H6"}, "face": "Mo₅Si₃(110)", "about": "Part of a network of reactions for the thermal atomic layer deposition of Mo5Si3 on itself. The slab was cut from the crystal at rev-vdW-DF2's lattice (a = 9.661, c = 4.905 Å), and is 6.8 Å thick, with its lowest 39% of atoms held and Si outermost. In rev-vdW-DF2 it had the lowest surface energy of 18 endings of 3 low-index faces that aren't polar, each in its smallest cell, at chemical potentials midway between those of the film's equilibria with its two neighbouring solids. In rev-vdW-DF2's tests of this slab with Cl, CO and an adatom, a finer k-mesh than the energies' moved an energy of adsorption by up to 0.01 eV (0.7%), a wider cell (where the site was the same) by 0.010 eV (0.5%), and more held layers by 0.11 eV (5.8%), where the percentages are of those energies' mean size.", "method": "Plane-wave PAW DFT in our DFT code. rev-vdW-DF2 made the structures and vibrations, from starts that learned potentials proposed, and r²SCAN+rVV10, optB88-vdW and RPBE are single points on those structures. optB88-vdW is close kin to rev-vdW-DF2, so their agreement shows little, and RPBE has no dispersion, so it binds large fragments too weakly. A star marks what is adsorbed. Each fragment is alone in its cell on a clean face, where a film that grows is crowded and rough. Energies are electronic, with no zero-point energy unless they say so. The slab is Mo30Si24, with its lowest 21 atoms held, in a cell of 1.01 nm² by 25 Å, with a dipole correction. Its k-mesh is 2×2 shifted for structures and 3×3 for energies, which are extrapolated from a Gaussian smearing of 0.2 eV. Each energy had a search for lower electronic states. rev-vdW-DF2's also tested for a magnet, and the other methods have spin only where it found one. Wavenumbers are with the slab held still, so by the reduced mass the stretch of a bond to one of its atoms is too low, by up to about half where that atom is much the lighter. Reactants and products are each at their lowest found, and apart, from runs that aren't among those timed here. Free molecules and solids were relaxed in rev-vdW-DF2 too, in cells and meshes of their own, and each method has one cutoff for them and the slab. Atoms count as bonded within 1.22 times the sum of their covalent radii plus 0.1 Å, and hollows of different stacking aren't told apart.", "search": "The learned potential PET-MAD began 18 scans and 40 guesses with the bonds half made, and refined the lowest, which it also tried at 24 other places. Another learned potential climbed from 32 copies of the lowest tops. DFT tried 2 of the lowest paths, and a lower one may exist. Moves between sites and conformers are taken to be faster than the step. One calculator jumped between all these structures, which is the likely cause of any warning on its trajectory's energy.", "known_errors": ["Against 15 barriers of small molecules on Ru, Rh, Ir and NiAl, derived from measurements (three are those of functionals that match molecular beams, one of them RPBE), the mean absolute error was 0.41 eV (46% of the mean size) in rev-vdW-DF2, 0.50 (55%) in r²SCAN+rVV10, 0.35 (39%) in optB88-vdW and 0.16 (18%) in RPBE. On average rev-vdW-DF2 put the 7 from the gas 0.56 eV (77%) too low, the 5 splittings on the surface 0.29 eV (31%) too low and the 3 recombinations 0.28 eV (22%) too high. In rev-vdW-DF2, 29 differences between them of over 0.2 eV (0.87 on average) were 58% off, and 86% had the right sign. So rev-vdW-DF2 missed our pass mark (0.2 eV and 25%, with differences under 50% off and 85% right in sign). RPBE met it. Trends between faces are barely tested. No measured case had a halogen, a precursor or a large ligand, or was on Mo or a silicide.", "A random 162 steps were searched again on PET-MAD alone, about three times as hard and from another seed. In rev-vdW-DF2 its top was over 0.1 eV lower (about 14% of a typical barrier) in 24, and that much higher in 11. Only 10 of the lower ones were converged saddles that lead to the products, and those were at most 0.5 eV lower.", "As a test of the program alone, VASP made r²SCAN+rVV10 single points on the same structures for 1099 steps of smaller fragments without spin. Its barriers differed from our DFT code's by a mean 0.004 eV (0.6% of their mean size), and by at most 0.03."], "outcome": "The top is a saddle that was converged on DFT's forces, with a negative curvature along its mode. DFT relaxations from its two sides gave the structures before and after it. Those could stop at 0.05 eV/Å, so either may be a shelf and no true minimum.", "top_above_the_reactants_eV": {"rev-vdW-DF2": 0.69, "r²SCAN+rVV10": 0.77, "optB88-vdW": 0.61, "RPBE": 0.48, "range": "0.29 eV, 45% of their mean size (0.16 eV without RPBE)"}, "top_above_the_free_molecule_eV": {"rev-vdW-DF2": 0.15, "r²SCAN+rVV10": 0.15, "optB88-vdW": 0.19, "RPBE": 1.34, "range": "1.19 eV, 260% of their mean size (0.04 eV without RPBE)", "signs": "agree"}, "reaction_energy_eV": {"rev-vdW-DF2": -0.29, "r²SCAN+rVV10": -0.28, "optB88-vdW": -0.43, "RPBE": -0.61, "range": "0.33 eV, 82% of their mean size (0.15 eV without RPBE)", "signs": "agree"}, "rates": {"about": "By transition-state theory, at kT/h over the highest in free energy of the top and the two sides, with no tunnelling, diffusion or count of equivalent paths. Where two fragments meet, a constant is per site, and is to be multiplied by both coverages. The adsorbate's atoms vibrate harmonically on a rigid slab, with imaginary modes and those under 50 cm⁻¹ raised to that, which understates the entropy of what is loosely bound.", "°C": [200, 300, 400], "forward": {"rev-vdW-DF2_zero_point_change_to_the_top_eV": -0.11, "rev-vdW-DF2_prefactor_over_the_top_at_300_°C_per_s": "1.0e+14", "log10_rate_constant_per_s": {"rev-vdW-DF2": [7.8, 9.0, 9.8], "r²SCAN+rVV10": [6.9, 8.2, 9.2], "optB88-vdW": [8.6, 9.6, 10.4], "RPBE": [10.0, 10.8, 11.4], "range": [3.1, 2.6, 2.2], "range_without_RPBE": [1.7, 1.4, 1.2]}}, "backward": {"rev-vdW-DF2_zero_point_change_to_the_top_eV": -0.04, "rev-vdW-DF2_prefactor_over_the_top_at_300_°C_per_s": "4.3e+12", "log10_rate_constant_per_s": {"rev-vdW-DF2": [2.6, 4.4, 5.7], "r²SCAN+rVV10": [1.8, 3.8, 5.1], "optB88-vdW": [1.9, 3.8, 5.1], "RPBE": [1.5, 3.4, 4.8], "range": [1.1, 1.0, 0.9], "range_without_RPBE": [0.8, 0.6, 0.6]}}, "from_the_gas": {"about": "Of an ideal gas that is trapped at every collision, and then either leaves or takes this step, on 15 sites a nm².", "collisions_per_site_and_s_at_10_Pa": [9100.0, 8300.0, 7700.0], "log10_chance_per_collision": {"rev-vdW-DF2": [-4.1, -3.8, -3.7], "r²SCAN+rVV10": [-4.0, -3.8, -3.6], "optB88-vdW": [-4.5, -4.2, -4.0], "RPBE": [-16.7, -14.3, -12.5], "range": [12.7, 10.5, 8.9], "range_without_RPBE": [0.5, 0.4, 0.4]}}}, "in_rev-vdW-DF2": {"apart": {"C6H6*": "C to 1 Si (×2); C to 1 Mo (×2)", "cyclo[CCHCHCHCHCH]*": "C to 2 Mo", "H*": "H to 2 Mo"}, "along_the_path": {"before": {"eV_against_the_top_on_the_structures_mesh": -0.39, "parting_C9–H10_Å": 1.15, "bonded": "C to 1 Mo; C to 2 Mo; H to 1 Mo"}, "top": {"eV_against_the_top_on_the_structures_mesh": 0.0, "parting_C9–H10_Å": 1.64, "bonded": "C to 1 Mo; C to 2 Mo; H to 1 Mo"}, "after": {"eV_against_the_top_on_the_structures_mesh": -0.26, "parting_C9–H10_Å": 2.35, "bonded": "C to 2 Mo; H to 1 Mo and 1 Si"}}, "at_the_top": {"bonds_to_the_slab_Å": {"C7–Mo(s)": [2.64], "C9–Mo(s)": [2.24, 2.42], "H10–Mo(s)": [1.78]}, "own_bonds_Å": {"C1–C3": 1.41, "C3–C5": 1.38, "C5–C7": 1.41, "C7–C9": 1.43, "C1–C11": 1.38, "C9–C11": 1.44}, "bader_charge_e": -0.48, "bader_charges_e": {"C1": -0.01, "C3": -0.01, "C5": -0.01, "C7": -0.1, "C9": -0.35, "C11": -0.03}, "work_function_eV": {"clean": 4.92, "with_it": 4.26}, "d_band_centre_of_the_bonded_atoms_when_clean_eV": -0.32, "largest_move_of_a_slab_atom_Å": 0.21, "wavenumbers_cm-1": "908i 56 76 122 176 206 217 402 443 596 611 660 680 708 795 861 933 946 964 977 1027 1061 1149 1175 1254 1321 1393 1429 1511 1561 1652 3033 3062 3076 3083 3100", "structure_Å": "C1 0.00 0.00 2.91; H2 0.65 -0.72 3.41; C3 -0.07 1.33 3.38; H4 0.51 1.63 4.25; C5 -0.92 2.22 2.76; H6 -1.04 3.23 3.15; C7 -1.68 1.83 1.63; H8 -2.48 2.50 1.31; C9 -1.58 0.51 1.08; H10 -3.13 0.06 0.82; C11 -0.73 -0.40 1.81; H12 -0.68 -1.44 1.49; Mo(s) -0.68 1.72 -0.81; Mo(s) -2.51 -0.22 -0.82"}}, "notes": ["In RPBE the reactant lies above the free molecule at this structure, so that method's rates here mean little.", "No barrier was sought between the gas and its adsorbed state."], "run_times": ["a search for a fragment's poses with the learned potential PET-MAD (66 atoms): 481 s on 16 vCPUs (Intel Xeon).", "a search for a step's saddles with the learned potential PET-MAD (66 atoms): 759 s on 16 vCPUs (Intel Xeon).", "rev-vdW-DF2 search for a saddle and its ends in our DFT code, with the learned potential PET-MAD choosing the steps (66 atoms): 335 s on 16 vCPUs (Intel Xeon).", "rev-vdW-DF2 relaxation of a slab in our DFT code (54 atoms): 20 s on 16 vCPUs (AMD EPYC).", "rev-vdW-DF2 single point on a slab in our DFT code, with a search for lower electronic states, 3 runs (54 to 66 atoms): 17 to 141 s each on 16 vCPUs (AMD EPYC, Intel Xeon).", "r²SCAN+rVV10 single point on a slab in our DFT code, with a search for lower electronic states, 2 runs (54 to 66 atoms): 51 to 110 s each on 16 vCPUs (AMD EPYC).", "optB88-vdW single point on a slab in our DFT code, with a search for lower electronic states, 2 runs (54 to 66 atoms): 22 to 41 s each on 16 vCPUs (AMD EPYC, Intel Xeon).", "RPBE single point on a slab in our DFT code, with a search for lower electronic states, 2 runs (54 to 66 atoms): 41 to 82 s each on 16 vCPUs (Intel Xeon).", "searches for saddles and their ends with a learned potential, and not DFT (66 atoms): 23 s on one shared H100.", "rev-vdW-DF2 force constants of an adsorbate by finite differences in our DFT code, 2 runs (66 atoms): 376 to 445 s each on 16 vCPUs (Intel Xeon)."]}